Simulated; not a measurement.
{"formula": "Ba3CuAu", "space_group": "C2/m", "property": "electric field gradients and quadrupole couplings", "method": {"name": "r²SCAN+rVV10", "program": "dft", "known_error": "These runs use the DFT code's usual PAW data, as the ground state did."}, "notes": ["The gradients are for atoms at rest. Vzz is the tensor's principal value of largest size. A coupling is the size of eQVzz/h, for the isotope's tabulated quadrupole moment Q (Stone, IAEA, INDC(NDS)-0833, 2021). A site's number counts its element's sites in the structure's order.", "Spin–orbit coupling is left out, which can move the gradients at and beside Au. In our tests it moved some heavy elements' by next to nothing, and Bi's in Bi₂Se₃ by over half.", "The gradients are those of the magnetic state, whose order, uneven filling of the orbitals or slight distortion can give a site a gradient or an asymmetry that the structure's symmetry forbids. Where it makes a site's atoms differ, the largest is given. An NQR line leaves out the hyperfine field of that order, which would split it."], "caution": "Some of these results are doubtful; see the notes after them.", "structure": {"cell": {"a": 19.035, "b": 4.33, "c": 9.877, "beta": 101.48}, "sites": [["Ba", "4i", 0.0558, 0, 0.3534], ["Ba", "4i", 0.2206, 0, 0.7], ["Ba", "4i", 0.3979, 0, 0.0421], ["Cu", "4i", 0.2317, 0, 0.0333], ["Au", "4i", 0.421, 0, 0.3836]], "relaxed_in": "r²SCAN+rVV10", "starting_structure": "a calculated one from the Alexandria database"}, "values": {"sites": {"Ba1": {"Vzz_1e21_V_per_m2": -2.64, "asymmetry": 0.76, "isotope": "137Ba", "quadrupole_coupling_size_MHz": 15.1, "highest_NQR_line_MHz": 8.21}, "Ba2": {"Vzz_1e21_V_per_m2": 0.85, "asymmetry": 0.33, "isotope": "137Ba", "quadrupole_coupling_size_MHz": 4.85, "highest_NQR_line_MHz": 2.47}, "Ba3": {"Vzz_1e21_V_per_m2": 2.28, "asymmetry": 0.35, "isotope": "137Ba", "quadrupole_coupling_size_MHz": 13.0, "highest_NQR_line_MHz": 6.63}, "Cu": {"Vzz_1e21_V_per_m2": -4.44, "asymmetry": 0.75, "isotope": "63Cu", "quadrupole_coupling_size_MHz": 23.6, "highest_NQR_line_MHz": 12.9}, "Au": {"Vzz_1e21_V_per_m2": -6.99, "asymmetry": 0.67, "Vzz_axis": "at 86° to its shortest bond (to Ba)", "isotope": "197Au", "quadrupole_coupling_size_MHz": 92.4, "highest_NQR_line_MHz": 49.5}}}, "ground_state": {"method": "r²SCAN+rVV10", "program": "dft", "energy_above_hull_meV_per_atom": 32, "magnetic_order": "ferromagnetic", "kind_of_order_is_decided_in_this_method": false}, "notes_on_the_results": {"notes": ["The gradient at Au is less sure than the known error says. Those of linear gold(I) were 11 to 38% too small, and those of square-planar gold(III) up to 1.9 mm/s off, most of all where the measured one is near zero.", "At Ba1, Ba2, Ba3 and Cu, a coarser mesh of k-points may change the gradient by up to a quarter, or by 0.04 × 10²¹ V/m² where it is small.", "The remaining notes are on the crystal's structure and ground state.", "The magnetic order is undecided, since no order with opposed spins was tried. DFT often gives a metal weak moments that the real one lacks, so this one's may not be real."]}, "run_times": {"this_property": ["r²SCAN+rVV10 single point with electric field gradients (10 atoms, 1,120 k-points, spin-polarised): 2.7 min on 16 vCPUs (AMD EPYC).", "r²SCAN+rVV10 single point with electric field gradients on a coarser k-mesh as a check (10 atoms, 540 k-points, spin-polarised): 4.9 min on 16 vCPUs (Intel Xeon).", "Together these used 2.0 vCPU-hours."]}}